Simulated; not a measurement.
{"series": "Knocking atoms off bare Mo(211), along the normal", "what_changes": "the kicked atoms", "about": "These values are gathered from the members' own records, and the series may have further members that aren't given here. A pair of members is compared in the methods that have both. The methods disagree on it if two put it in opposite orders, each by more than any stated margin, and it's otherwise too close to tell if one is within that margin. Signs are counted likewise. A percentage is null where the mean size is within the margin. Agreement between methods doesn't show that they're right.", "quantities": [{"quantity": "the least kick that takes it off, in eV", "methods_and_checks": ["Molecular dynamics in r²SCAN in VASP, on few k-points, with each threshold found to within 3%. Where surfaces are compared, each has one site, chosen for its few bonds to the host, and beside a foreign atom if any is. It needn't be the easiest site. A group's atoms all get the same velocity, and the threshold for a recoil of just one of them could be quite different. A sample was searched again in other functionals. Three thresholds in r²SCAN were checked against electron-beam damage. A threshold's largest part is the energy to free an atom, which was checked by 24 elements' cohesive energies, without zero-point or spin–orbit terms. In r²SCAN those are a mean of 0.36 eV (6%) off, and the differences between elements 0.51 eV (25%), of which 94% have the right sign. The three thresholds meet the marks that were set beforehand, but those differences miss theirs, of 20%, so a comparison between elemental solids is rough."], "members": [{"member": "Mo from atom 48, with 12 bonds to Mo", "r²SCAN": 8.89}, {"member": "Mo from atom 56, with 8 bonds to Mo", "r²SCAN": 7.12}]}, {"quantity": "the frozen removal energy, in eV", "methods_and_checks": ["In VASP, on few k-points. The energy to take the kicked atoms far away with every atom frozen, theirs and the slab's, as single points on the r²SCAN structure. The slab and the free atoms are each neutral, and each the lowest that a few starting spins led to. The other methods start from r²SCAN's electronic states, and only rVV10 has long-range dispersion. Nothing relaxes, so it's more than a desorption energy. It can't be measured."], "members": [{"member": "Mo from atom 48, with 12 bonds to Mo", "r²SCAN": 8.35, "r²SCAN+rVV10": 8.78, "PBEsol": 9.97, "RPBE": 7.93}, {"member": "Mo from atom 56, with 8 bonds to Mo", "r²SCAN": 6.85, "r²SCAN+rVV10": 7.21, "PBEsol": 8.38, "RPBE": 6.62}], "agreement": {"margin": 0.1, "all methods": {"on_each_member's_sign": {"agree": 2, "disagree": 0}, "on_each_pair's_order": {"agree": 1, "disagree": 0}}, "r²SCAN+rVV10 against r²SCAN": {"on_each_member's_sign": {"agree": 2, "disagree": 0}, "on_each_pair's_order": {"agree": 1, "disagree": 0}, "mean_difference": 0.395, "mean_absolute_difference_as_percent_of_the_mean_size": 5.2, "mean_absolute_difference_in_changes_between_members_as_percent_of_their_mean_size": 4.7}, "PBEsol against r²SCAN": {"on_each_member's_sign": {"agree": 2, "disagree": 0}, "on_each_pair's_order": {"agree": 1, "disagree": 0}, "mean_difference": 1.58, "mean_absolute_difference_as_percent_of_the_mean_size": 20.7, "mean_absolute_difference_in_changes_between_members_as_percent_of_their_mean_size": 6.0}, "RPBE against r²SCAN": {"on_each_member's_sign": {"agree": 2, "disagree": 0}, "on_each_pair's_order": {"agree": 1, "disagree": 0}, "mean_difference": -0.325, "mean_absolute_difference_as_percent_of_the_mean_size": 4.3, "mean_absolute_difference_in_changes_between_members_as_percent_of_their_mean_size": 12.7}}}]}